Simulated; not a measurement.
{"reaction": "TiI4 + H2 → TiHI3 + HI", "what": "Exchange of I in titanium tetraiodide with H2, in the gas", "about": "Each species is calculated as one uncharged molecule in vacuum, in its lowest form found, whatever its form in a real solid, liquid or vapour. Molecules are chosen to fill series, and some have never been made.", "series": ["Exchange of X in TiX4 with H2, in the gas", "Exchange of I in TiI4 with a co-reactant, in the gas"], "method": {"program": "Our DFT code, in Gaussian basis sets, with all electrons and scalar relativity (X2C).", "structures": "Shapes, conformers and spins were searched with the learned potential OrbMol-v2. The lowest few of each spin were then relaxed in PBE0-D3(BJ), which also gave the harmonic vibrations. That used x2c-TZVPPall on C and H, and the energies' basis on other atoms.", "energies": "Single points on those structures, each with a search for lower electronic states, in x2c-TZVPPall (quadruple zeta from K on) with added diffuse functions, and with no counterpoise correction. Open shells are unrestricted, and so is a singlet where that lowers it. Each species has the spin that is lowest in ωB97M-V, which is the main method. ωB97M(2) is a double hybrid.", "CCSD(T)": "On restricted Hartree–Fock orbitals, in x2c-TZVPPall, plus MP2's change on going to x2c-QZVPPall with added diffuse functions. Hf to Hg instead have cc-pwCVTZ-PP and cc-pwCVQZ-PP, with core potentials. The valence is correlated, with any shells just under it, and the rest is frozen. It isn't extrapolated to a complete basis.", "ωB97M-V in PySCF": "A repeat in a second code, PySCF, on the same structures, in def2-TZVPPD, which has core potentials beyond Kr and otherwise no relativity.", "thermal_terms": "An ideal gas at 1 bar, of rigid rotors with PBE0-D3(BJ)'s unscaled harmonic vibrations. The entropy of modes under about 100 cm⁻¹ is damped by Grimme's formula. Only one conformer counts, so entropies and free energies of floppy molecules are rough. All the methods share these terms, and the spin–orbit shift.", "charges_and_bond_orders": "Intrinsic charges and spin populations come from our DFT code's own form of intrinsic atomic orbitals, and bond orders are Wiberg–Mayer indices in similar orbitals.", "spin_orbit_coupling": "Its shift is that of self-consistent two-component PBE0, in a triple-zeta basis with spin–orbit core potentials on heavy atoms. A light degenerate radical has its first-order lowering instead, and a free F, Cl or Br atom has its hydride's shift plus that lowering (an atom's from our DFT code's built-in PBE atom)."}, "check_against_measurements": "This reaction counts as unchecked, as the check had too few cases like it. On 30 measured exchange enthalpies (nearly all the mean, per ligand, of replacing all of a centre's halides, methyls or hydrides with HF or water), ωB97M-V is off by a mean of 5 kJ/mol (11%), and passes the marks that were set beforehand.", "check_of_the_search": "Of 139 random reactions that were searched again, with 2.5 times the effort and other random starts, 0 of 263 species and 2 of 32 saddles came out over 4 kJ/mol lower. The largest fall in a barrier was 41 kJ/mol (13%). The reaction enthalpies moved by a mean of 0.1 kJ/mol (0.04%). That leaves out 1 whose repeat hadn't ended.", "products_less_reactants": {"enthalpy_at_298_K_kJ_per_mol": {"ωB97M-V": 144.7, "PBE0-D3(BJ)": 165.5, "r²SCAN-D4": 176.4, "ωB97M(2)": 185.5, "CCSD(T)": 168.5, "ωB97M-V in PySCF": 144.9}, "agreement": "The 6 values agree on its sign. They span 41 kJ/mol, or 28% of ωB97M-V's.", "its_parts_kJ_per_mol": {"ωB97M-V electronic energy": 146.1, "spin–orbit shift": 1.1, "PBE0-D3(BJ) zero-point energy": 1.4, "heating to 298 K": -4.0}, "PBE0-D3(BJ)_entropy_at_298_K_J_per_mol_K": 51, "ωB97M-V_Gibbs_energy_at_1_bar_kJ_per_mol": {"298 K": 129, "500 K": 118, "700 K": 106}, "D3(BJ)_dispersion's_part_of_PBE0's_value_kJ_per_mol": 10.9}, "barrier": {"path": "One step, in the reactant's spin, in which one molecule of the co-reactant binds to the centre, and passes a hydrogen to the leaving ligand's donor atom. No other mechanism was searched, and one may be faster.", "search": "It's the lowest found in 16 tries with the learned potential OrbMol-v2, refined in PBE0-D3(BJ). It was followed downhill to both sides in PBE0-D3(BJ) too.", "check_against_measurements": "This kind of step is unchecked, as the check had no such case. A check on 9 measured activation energies (of β-hydride elimination from alkyls of B, Al and Ga, and of the decay of SiH4, Si2H6 and GeH4) missed its marks, as only 5 gave a saddle in PBE0. With ωB97M-V added for such saddles, 9 of the same cases give one, and ωB97M-V is off by a mean of 10 kJ/mol (6.3%), and most on Si2H6, whose saddle lies under its products. Its changes between like molecules are 83% off, and too few are clear for a verdict.", "from_the_separate_reactants_to_the_saddle_without_tunnelling": {"enthalpy_at_298_K_kJ_per_mol": {"ωB97M-V": 156.7, "PBE0-D3(BJ)": 155.8, "r²SCAN-D4": 164.4, "ωB97M(2)": 185.0, "CCSD(T)": 170.1, "ωB97M-V in PySCF": 156.9}, "agreement": "The 6 values agree on its sign. They span 29 kJ/mol, or 19% of ωB97M-V's.", "its_parts_kJ_per_mol": {"ωB97M-V electronic energy": 159.8, "spin–orbit shift": 0.1, "PBE0-D3(BJ) zero-point energy": 3.8, "heating to 298 K": -7.0}, "PBE0-D3(BJ)_entropy_at_298_K_J_per_mol_K": -97, "ωB97M-V_Gibbs_energy_at_1_bar_kJ_per_mol": {"298 K": 186, "500 K": 206, "700 K": 227}, "D3(BJ)_dispersion's_part_of_PBE0's_value_kJ_per_mol": -3.2}, "saddle_in_PBE0-D3(BJ)": {"imaginary_wavenumber_cm⁻¹": 62, "breaking": [{"bond": "H–H", "length_Å": 1.388, "order": 0.14}, {"bond": "Ti–I", "length_Å": 3.709, "order": 0.17}], "forming": [{"bond": "I–H", "length_Å": 1.681, "order": 0.8}, {"bond": "Ti–H", "length_Å": 1.697, "order": 0.69}], "moving_hydrogen's_intrinsic_charge_e": 0.05, "centre's_intrinsic_charge_e": 0.92, "atoms_Å": "Ti 0.000 0.000 0.000; I -0.188 -2.443 -0.566; I 0.945 1.280 -1.965; I 1.591 2.653 2.047; I -2.154 0.823 1.036; H 1.186 -0.253 1.187; H 1.459 1.022 1.663"}}, "rates": {"method": "Transition-state theory for this one path, with no tunnelling or recrossing, for a free precursor molecule in 100 Pa of the co-reactant. It's capped where the step or its reverse would outrun the collisions of hard spheres 5 Å across. It's the forward rate alone, in the high-pressure limit, so a small molecule at a reactor's pressure can be far slower, and a surface far faster. The rates aren't checked against measurements, and an error of 10 kJ/mol changes one 8-fold at 300 °C. The methods share their entropies, whose error can be tenfold too, and isn't in the spread.", "200 °C": {"log10_of_the_rate_per_s": {"ωB97M-V": -12.5, "PBE0-D3(BJ)": -12.4, "r²SCAN-D4": -13.3, "ωB97M(2)": -15.6, "CCSD(T)": -13.9}, "spread_across_methods_in_powers_of_ten": 3.2, "in_ωB97M-V": {"set_by": "the saddle", "ΔH_kJ_per_mol": 155, "log10_of_the_prefactor_of_exp(−ΔH/RT)_per_s": 4.6}}, "300 °C": {"log10_of_the_rate_per_s": {"ωB97M-V": -9.4, "PBE0-D3(BJ)": -9.3, "r²SCAN-D4": -10.1, "ωB97M(2)": -12.0, "CCSD(T)": -10.6}, "spread_across_methods_in_powers_of_ten": 2.7, "in_ωB97M-V": {"set_by": "the saddle", "ΔH_kJ_per_mol": 154, "log10_of_the_prefactor_of_exp(−ΔH/RT)_per_s": 4.7}}, "400 °C": {"log10_of_the_rate_per_s": {"ωB97M-V": -7.3, "PBE0-D3(BJ)": -7.2, "r²SCAN-D4": -7.9, "ωB97M(2)": -9.5, "CCSD(T)": -8.3}, "spread_across_methods_in_powers_of_ten": 2.3, "in_ωB97M-V": {"set_by": "the saddle", "ΔH_kJ_per_mol": 154, "log10_of_the_prefactor_of_exp(−ΔH/RT)_per_s": 4.7}}}, "species": [{"species": "TiI4", "name": "titanium tetraiodide", "formula": "I4Ti", "spin": "singlet", "starts_relaxed": {"by the learned potential": 16, "by DFT, until clearly higher": 3}, "in_PBE0-D3(BJ)": {"bonds_to_the_centre": [{"ligand": "I", "count": 4, "distances_Å": {"Ti–I": 2.528}, "bond_order": 1.17, "relaxed_force_constant_N_per_m": 177, "ligand's_intrinsic_charge_e": -0.21}], "angles_degrees": {"I–Ti–I": [109, 110]}, "centre's_charge_e": {"intrinsic": 0.85, "Bader": 1.71}, "dipole_moment_D": 0.0, "highest_filled_level_eV": -7.77, "orbital_gap_eV": 4.16, "zero_point_energy_kJ_per_mol": 8.7, "entropy_at_298_K_J_per_mol_K": 411, "strongest_harmonic_infrared_bands_[cm⁻¹,km/mol]": [[335, 206]], "atoms_Å": "Ti 0.000 0.000 0.000; I 0.604 -2.451 0.136; I 0.105 0.761 -2.408; I 1.634 1.349 1.380; I -2.341 0.344 0.891"}}, {"species": "H2", "name": "hydrogen", "formula": "H2", "smiles": "[H][H]", "spin": "singlet"}, {"species": "TiHI3", "name": "hydridotriiodotitanium", "formula": "HI3Ti", "spin": "singlet", "starts_relaxed": {"by the learned potential": 16, "by DFT, until clearly higher": 3}, "in_PBE0-D3(BJ)": {"bonds_to_the_centre": [{"ligand": "H", "count": 1, "distances_Å": {"Ti–H": 1.658}, "bond_order": 0.87, "relaxed_force_constant_N_per_m": 190, "ligand's_intrinsic_charge_e": -0.21}, {"ligand": "I", "count": 3, "distances_Å": {"Ti–I": 2.525}, "bond_order": 1.15, "relaxed_force_constant_N_per_m": 176, "ligand's_intrinsic_charge_e": -0.24}], "angles_degrees": {"H–Ti–I": [101], "I–Ti–I": [116]}, "centre's_charge_e": {"intrinsic": 0.93, "Bader": 1.74}, "dipole_moment_D": 0.48, "highest_filled_level_eV": -7.87, "orbital_gap_eV": 4.47, "zero_point_energy_kJ_per_mol": 22.6, "entropy_at_298_K_J_per_mol_K": 386, "strongest_harmonic_infrared_bands_[cm⁻¹,km/mol]": [[190, 1], [321, 108], [473, 75], [1829, 98]], "atoms_Å": "Ti 0.000 0.000 0.000; H 0.395 -1.608 0.091; I 0.201 0.418 -2.482; I 1.787 1.035 1.453; I -2.341 -0.006 0.945"}}, {"species": "HI", "name": "hydrogen iodide", "formula": "HI", "smiles": "I", "spin": "singlet"}], "run_times": ["search over shapes, conformers and spins, with the learned potential OrbMol-v2, 4 runs (2 to 5 atoms): 10 to 17 s each on 4 vCPUs (AMD EPYC).", "PBE0-D3(BJ) relaxations and vibrations, in our DFT code (5 atoms): 496 s on 8 vCPUs (AMD EPYC).", "single points in four functionals, with PBE0's charges and bond orders, in our DFT code, 2 runs (5 to 7 atoms): 117 to 201 s each on 8 vCPUs (AMD EPYC).", "PBE0-D3(BJ) relaxations and vibrations, in our DFT code, 3 runs (2 to 5 atoms): 3 to 506 s each on 4 vCPUs (AMD EPYC).", "single points in four functionals, with PBE0's charges and bond orders, in our DFT code, 3 runs (2 to 5 atoms): 8 to 167 s each on 4 vCPUs (AMD EPYC).", "PBE0 single points without and with spin–orbit coupling, in our DFT code, 5 runs (2 to 7 atoms): 3 to 18 s each on 4 vCPUs (AMD EPYC).", "CCSD(T) in a triple-zeta basis, and MP2 in a quadruple-zeta one, in our DFT code, 3 runs (5 to 7 atoms): 37 to 148 s each on 16 vCPUs (AMD EPYC).", "CCSD(T) in a triple-zeta basis, and MP2 in a quadruple-zeta one, in our DFT code, 2 runs (2 atoms): 3 s each on 4 vCPUs (AMD EPYC).", "search for the saddle point, with the learned potential OrbMol-v2 (7 atoms): 53 s on 4 vCPUs (AMD EPYC).", "PBE0-D3(BJ) saddle search and vibrations, in our DFT code (7 atoms): 834 s on 8 vCPUs (AMD EPYC)."]}